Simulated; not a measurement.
{"formula": "Hf3O3N2", "space_group": "Cm", "property": "elastic stiffness", "method": {"name": "r²SCAN, from the stresses under strains of about 1% with the atoms relaxed, at 0 K", "program": "dft", "known_error": "In our tests of r²SCAN on semiconductors and insulators without moments, the bulk modulus was typically 6% from the measured one (167 crystals), and the shear modulus 4%, mostly too high (57)."}, "notes": ["The constants are the independent ones, in Voigt's notation, with x along a and y in the plane of a and b.", "The first three moduli are a polycrystal's, as Hill's means of Reuss's and Voigt's bounds, and they give the sound speeds and the Debye temperature. The hydrostatic bulk modulus is a single crystal's, in the limit of zero pressure. The minimum conductivity is Cahill's estimate of what vibrations alone would carry in the same solid fully disordered, at high temperature, and isn't the crystal's.", "An elastically stable crystal can still have unstable vibrations.", "The values leave out spin–orbit coupling.", "The remaining notes are on the crystal's structure and ground state.", "The gap in r²SCAN is typically 20 to 30% too narrow, by our tests."], "caution": "The crystal's structure or ground state is in some doubt; see the notes after the results.", "values": {"bulk_modulus_GPa": 195, "shear_modulus_GPa": 81.0, "young_modulus_GPa": 213, "poisson_ratio": 0.32, "elastically_stable": true, "elastic_constants_GPa": {"C11": 338, "C12": 156, "C13": 98.5, "C22": 328, "C23": 132, "C33": 320, "C44": 105, "C55": 89.1, "C66": 39.9, "C15": 4.6, "C25": -1.6, "C35": -6.6, "C46": -0.4}, "density_g_per_cm3": 9.08, "hydrostatic_bulk_modulus_GPa": 194, "bulk_modulus_bounds_GPa": [194, 195], "shear_modulus_bounds_GPa": [75.2, 86.8], "universal_anisotropy_index": 0.78, "bulk_over_shear_modulus": 2.4, "young_moduli_along_x_y_z_GPa": [258, 230, 261], "linear_compressibilities_along_x_y_z_per_TPa": [1.72, 1.42, 2.01], "longitudinal_sound_speed_km_per_s": 5.77, "transverse_sound_speed_km_per_s": 2.99, "mean_sound_speed_km_per_s": 3.34, "debye_temperature_K": 413, "minimum_lattice_thermal_conductivity_W_per_m_K": 1.1}, "structure": {"cell": {"a": 10.568, "b": 3.988, "c": 10.609, "beta": 90.64}, "sites": [["Hf", "2a", 0, 0, 0], ["Hf", "2a", 0.0063, 0, 0.3844], ["Hf", "2a", 0.055, 0, 0.6908], ["Hf", "2a", 0.6798, 0, 0.1912], ["Hf", "2a", 0.7188, 0, 0.4992], ["Hf", "2a", 0.7263, 0, 0.8844], ["O", "2a", 0.1095, 0, 0.1823], ["O", "2a", 0.5532, 0, 0.0202], ["O", "2a", 0.6149, 0, 0.6883], ["O", "2a", 0.8179, 0, 0.3276], ["O", "2a", 0.9054, 0, 0.8198], ["O", "2a", 0.9073, 0, 0.5551], ["N", "2a", 0.1588, 0, 0.8652], ["N", "2a", 0.1623, 0, 0.5205], ["N", "2a", 0.5637, 0, 0.3606], ["N", "2a", 0.8168, 0, 0.0552]], "relaxed_in": "r²SCAN", "starting_structure": "a calculated one from the Alexandria database"}, "ground_state": {"method": "r²SCAN", "program": "dft", "energy_above_hull_meV_per_atom": 58, "magnetic_order": "none"}, "notes_on_the_results": {"notes": ["The remaining notes are on the crystal's structure and ground state.", "The crystal lies 58 meV per atom above another structure of this formula, one from our own calculations in space group Cmc2_1."]}, "run_times": {"this_property": ["r²SCAN relaxation in a fixed cell for the elastic constants, 9 runs (16 atoms, 80 k-points): from 19 s (4 steps) to 39 s (6 steps) on 16 vCPUs (AMD EPYC), summing to 4.6 min."]}}